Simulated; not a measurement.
{"formula": "TiCoSi", "space_group": "P2_1/m", "property": "electric field gradients and quadrupole couplings", "method": {"name": "r²SCAN", "program": "dft", "known_error": "In our tests on 74 crystals, none a known magnet or with a U, 83 quadrupole couplings lay typically 10% from the measured ones, but small ones can be far off, and in four salts with nearly degenerate d orbitals Fe's Mössbauer splittings were mostly 1.6 to 3 times too large."}, "notes": ["The gradients are for atoms at rest. Vzz is the tensor's principal value of largest size. A coupling is the size of eQVzz/h, for the isotope's tabulated quadrupole moment Q (Stone, IAEA, INDC(NDS)-0833, 2021). A site's number counts its element's sites in the structure's order.", "The gradients are those of the magnetic state, whose order, uneven filling of the orbitals or slight distortion can give a site a gradient or an asymmetry that the structure's symmetry forbids. Where it makes a site's atoms differ, the largest is given. An NQR line leaves out the hyperfine field of that order, which would split it.", "The remaining notes are on the crystal's structure and ground state.", "r²SCAN puts the magnetic metals Cr, Fe and Co too low in energy beside many of their compounds, so one that has been made can seem unstable, most of all where that element is among its competing phases.", "r²SCAN can give a metal moments that are too large, or that the real one lacks, and can choose the wrong order."], "caution": "Some of these results are doubtful; see the notes after them.", "values": {"sites": {"Ti1": {"Vzz_1e21_V_per_m2": -2.04, "asymmetry": 0.35, "isotope": "49Ti", "quadrupole_coupling_size_MHz": 12.2, "highest_NQR_line_MHz": 2.58}, "Ti2": {"Vzz_1e21_V_per_m2": -1.6, "asymmetry": 0.56, "isotope": "49Ti", "quadrupole_coupling_size_MHz": 9.53, "highest_NQR_line_MHz": 1.97}, "Ti3": {"Vzz_1e21_V_per_m2": 0.85, "asymmetry": 0.47, "isotope": "49Ti", "quadrupole_coupling_size_MHz": 5.1, "highest_NQR_line_MHz": 1.07}, "Co1": {"Vzz_1e21_V_per_m2": -1.97, "asymmetry": 0.1, "Vzz_axis": "towards a neighbouring Si", "isotope": "59Co", "quadrupole_coupling_size_MHz": 20.0, "highest_NQR_line_MHz": 4.28}, "Co2": {"Vzz_1e21_V_per_m2": -3.63, "asymmetry": 0.79, "Vzz_axis": "at 57° to its shortest bond (to Si)", "isotope": "59Co", "quadrupole_coupling_size_MHz": 36.9, "highest_NQR_line_MHz": 7.38}, "Co3": {"Vzz_1e21_V_per_m2": 2.59, "asymmetry": 0.64, "Vzz_axis": "at 62° to its shortest bond (to Si)", "isotope": "59Co", "quadrupole_coupling_size_MHz": 26.3, "highest_NQR_line_MHz": 5.4}, "Si1": {"Vzz_1e21_V_per_m2": -1.68, "asymmetry": 0.86}, "Si2": {"Vzz_1e21_V_per_m2": -0.68, "asymmetry": 0.69}, "Si3": {"Vzz_1e21_V_per_m2": -1.9, "asymmetry": 0.55}}}, "structure": {"cell": {"a": 6.031, "b": 3.723, "c": 10.317, "beta": 90.84}, "sites": [["Ti", "2e", -0.0028, 0.25, 0.3034], ["Ti", "2e", 0.5035, 0.25, 0.3627], ["Ti", "2e", 0.6732, 0.25, 0.0718], ["Co", "2e", 0.019, 0.25, 0.9107], ["Co", "2e", 0.1518, 0.25, 0.5408], ["Co", "2e", 0.6521, 0.25, 0.7898], ["Si", "2e", 0.228, 0.25, 0.0977], ["Si", "2e", 0.2797, 0.25, 0.7533], ["Si", "2e", 0.7748, 0.25, 0.5734]], "relaxed_in": "r²SCAN", "starting_structure": "a calculated one from the Alexandria database"}, "ground_state": {"method": "r²SCAN", "program": "dft", "energy_above_hull_meV_per_atom": 18, "magnetic_order": "ferrimagnetic", "kind_of_order_is_decided_in_this_method": false}, "notes_on_the_results": {"notes": ["By Löwdin's projections, Co1's d orbitals hold 7.95 electrons, and dxy + dx²−y² − (dxz + dyz)/2 − dz² is −0.04, with z along the axis of Vzz; Co2's d orbitals hold 7.96 electrons, and dxy + dx²−y² − (dxz + dyz)/2 − dz² is −0.03, with z along the axis of Vzz; Co3's d orbitals hold 7.97 electrons, and dxy + dx²−y² − (dxz + dyz)/2 − dz² is +0.03, with z along the axis of Vzz. These counts move charge from anions to cations, so they compare only between sites with like neighbours, and to about 0.03 electron. A positive imbalance makes Vzz more positive, but uneven p orbitals, which aren't counted, often outweigh it.", "At Ti1, Ti2, Ti3, Si1, Si2 and Si3, a coarser mesh of k-points may change the gradient by up to a quarter, or by 0.04 × 10²¹ V/m² where it is small.", "Where the asymmetry is near 1, Vzz's sign and axis say little.", "The remaining notes are on the crystal's structure and ground state.", "The crystal lies 18 meV per atom above another structure of this formula, one from the Materials Project in space group Pnma.", "The magnetic order is undecided, since the lowest states are too close to rank with confidence."]}, "run_times": {"this_property": ["r²SCAN single point with electric field gradients, 2 runs (18 atoms, spin-polarised): 3.0 min (392 k-points) and 7.6 min (840 k-points) on 16 vCPUs (Intel Xeon).", "r²SCAN single point (18 atoms, 384 k-points, spin-polarised): 4.5 min on 16 vCPUs (Intel Xeon).", "Together these used 4.0 vCPU-hours."]}}